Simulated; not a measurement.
{"formula": "InSiO3", "space_group": "P-31m", "property": "orbital make-up of the electronic states", "method": {"name": "r²SCAN, with Löwdin's projections of the states", "program": "our DFT code", "known_error": "In our tests on 61 crystals, our DFT code and VASP agreed within 0.05 eV on a centre and 1 point on a share nine times in ten, but another choice of orbitals often changes a share by 10 to 60% of itself, and typically moves a centre by 0.1 eV, or by 0.3 for an early metal's d and 0.7 for a metal's p."}, "notes": ["Our DFT code projects the states on free atoms' orbitals, made orthogonal by Löwdin's method, and our own script averages over energy, so counts and shares are approximate.", "A shell's centre is the mean energy of the middle 80% of its filled states, over all its element's atoms, and its marks are the means around their 10% and 90% points. Its count includes its share of the bonds, so a formally empty shell has one too.", "What a shell has below the lowest energy that is counted, as in the 2s bands of N, O and F, is left out, so its count can be short.", "Energies are from the valence-band top, and states are counted down to −12 eV, or −17 for In 5s. A shell may have gaps between its marks, so its centre is a mean and needn't be a level. Weight in a distant band can pull a mark far out, and the centre too.", "The shares of the highest filled and the lowest empty state are means over any states that are degenerate with them. Those within 0.3 eV can differ, since a flatter band nearby can outweigh that state.", "The rest of the states lies in shells that aren't named, such as most elements' outer s, or in no orbital, as between the atoms.", "These states are calculated without spin–orbit coupling, which would split In 5p.", "The remaining notes are on the crystal's structure and ground state.", "The gap in r²SCAN is typically 20 to 30% too narrow, by our tests."], "values": {"filled_shells": {"In 5s": {"electrons_per_atom": 0.8, "centre_eV": -4.27, "lower_mark_eV": -7.2, "upper_mark_eV": -0.6}, "In 5p": {"electrons_per_atom": 1.0, "centre_eV": -2.6, "lower_mark_eV": -5.8, "upper_mark_eV": -0.5}, "Si 3p": {"electrons_per_atom": 0.9, "centre_eV": -5.08, "lower_mark_eV": -6.4, "upper_mark_eV": -2.8}, "O 2p": {"electrons_per_atom": 5.0, "centre_eV": -3.21, "lower_mark_eV": -6.7, "upper_mark_eV": -1.0}}, "shares_within_0.3_eV_of_the_valence_band_top_percent": {"O 2p": 62, "In 5p": 21, "In 5s": 13, "the rest": 3}, "shares_within_0.3_eV_of_the_conduction_band_bottom_percent": {"In 5s": 62, "O 2p": 10, "In 5p": 3, "Si 3p": 1, "the rest": 24}, "shares_of_the_highest_filled_state_percent": {"O 2p": 64, "In 5p": 23, "In 5s": 10, "the rest": 4}, "shares_of_the_lowest_empty_state_percent": {"In 5s": 64, "O 2p": 7, "In 5p": 3, "the rest": 27}}, "structure": {"cell": {"a": 4.75, "c": 6.827}, "sites": [["In", "2e", 0, 0, 0.3007], ["Si", "2c", "1/3", "2/3", 0], ["O", "6k", 0.379, 0, 0.1437]], "relaxed_in": "r²SCAN", "starting_structure": "a calculated one from the Alexandria database"}, "ground_state": {"method": "r²SCAN", "program": "our DFT code", "energy_above_hull_meV_per_atom": 74, "magnetic_order": "none"}, "notes_on_the_results": {"notes": ["The remaining notes are on the crystal's structure and ground state.", "The crystal's relaxation began in space group P-1 with 10 atoms in the primitive cell, and ended within 0.03 Å of the higher symmetry of space group P-31m."]}, "run_times": {"this_property": ["Our DFT code, r²SCAN single point with density of states (10 atoms, 144 k-points, 1,568-point k-mesh for the density of states): 14 s on 16 vCPUs (AMD EPYC)."]}}